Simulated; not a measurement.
{"formula": "Na2CeCu2Se4", "space_group": "C2/m", "property": "Bader charges", "method": {"name": "r²SCAN, with Bader's analysis of the density", "program": "our DFT code", "known_error": "In our tests on over 100 crystals, our DFT code's and VASP's mean charges of an element differed by 0.01 e in the median, and by about 0.3 e at most, in perchlorates, where our DFT code's match a calculation with all the electrons."}, "notes": ["Sites are numbered by element in the order of the structure's list, and are given only where an element's atoms differ by 0.05 e or more.", "A Bader charge is not an oxidation state: in a salt it's usually smaller, and in an alloy it also counts how the atoms share the space.", "Our own script averages the atoms' charges, and gives any maximum of the density on a bond between two like atoms of a non-metal or metalloid to those atoms.", "The remaining notes are on the crystal's structure and ground state.", "r²SCAN leaves the 4f electron of trivalent Ce at the Fermi level, which can make an insulator a metal. A partly filled 4f shell has several states in r²SCAN, and a calculation can end in one that is up to 0.1 eV per atom above the lowest.", "r²SCAN puts Cu's and Ag's filled d levels too high, so such a compound's gap is typically 0.6 to 1.1 eV too narrow, and can close."], "caution": "The crystal's structure or ground state is in some doubt; see the notes after the results.", "values": {"mean_charges_e": {"Na": 0.87, "Ce": 1.79, "Cu": 0.35, "Se": -1.06}, "charges_of_unlike_sites_e": {"Se1": -1.01, "Se2": -1.11}, "mean_basin_volumes_Å3": {"Na": 10.3, "Ce": 18.9, "Cu": 14.2, "Se": 34.1}}, "structure": {"cell": {"a": 14.633, "b": 4.027, "c": 7.544, "beta": 113.29}, "sites": [["Na", "4i", 0.1336, 0, 0.5692], ["Ce", "2a", 0, 0, 0], ["Cu", "4i", 0.3151, 0, 0.0062], ["Se", "4i", 0.2114, 0, 0.2035], ["Se", "4i", 0.4841, 0, 0.2551]], "relaxed_in": "r²SCAN", "starting_structure": "a calculated one from the Alexandria database"}, "ground_state": {"method": "r²SCAN", "program": "our DFT code", "energy_above_hull_meV_per_atom": 6, "magnetic_order": "none"}, "notes_on_the_results": {"notes": ["The remaining notes are on the crystal's structure and ground state.", "Its Ce comes out tetravalent, with no moment, which is doubtful in a compound without N, O, F or Cl: in our tests Ce was trivalent in all 30 such compounds that had a gap and a measured structure, though most of their formulas ask for that. So the real crystal, if it exists, may have moments on Ce, and then a narrower gap or none, whatever the method's usual error."]}, "run_times": {"this_property": ["Our DFT code, r²SCAN single point with Bader charges (9 atoms, 200 k-points): 42 s on 4 vCPUs (Intel Xeon)."]}}